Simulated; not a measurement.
{"series": "Responses to fields and strains: AlN with 8 Lu on cation sites, in a cell of 48 formula units, as a film", "what_changes": "the strain", "about": "These values are gathered from the members' own records, and the series may have further members that aren't given here. A pair of members is compared in the methods that have both. The methods disagree on it if two put it in opposite orders, each by more than any stated margin, and it's otherwise too close to tell if one is within that margin. Signs are counted likewise. A percentage is null where the mean size is within the margin. Agreement between methods doesn't show that they're right.", "quantities": [{"quantity": "the wurtzite phase's static permittivity along c", "methods_and_checks": ["DFT, for one domain at 0 K, from structures that the learned potential PET-MAD proposed. Each functional has its own relaxations. Against measurements, the static permittivity of stress-free cells in r²SCAN+rVV10 had errors of −35 to +15% (9 values) in AlN and its alloys."], "members": [{"member": "-3%", "r²SCAN+rVV10": 9.82, "r²SCAN": 9.86, "PBEsol": 10.42, "LDA": 10.18}, {"member": "-2%", "r²SCAN+rVV10": 10.05, "r²SCAN": 10.09, "PBEsol": 10.67, "LDA": 10.41}, {"member": "-1%", "r²SCAN+rVV10": 10.34, "r²SCAN": 10.38, "PBEsol": 10.99, "LDA": 10.72}, {"member": "0%", "r²SCAN+rVV10": 10.68, "r²SCAN": 10.72, "PBEsol": 11.38, "LDA": 11.11}, {"member": "1%", "r²SCAN+rVV10": 11.08, "r²SCAN": 11.1, "PBEsol": 11.85, "LDA": 11.57}, {"member": "2%", "r²SCAN+rVV10": 11.49, "r²SCAN": 11.51, "PBEsol": 12.37, "LDA": 12.09}, {"member": "3%", "r²SCAN+rVV10": 11.92, "r²SCAN": 11.92, "PBEsol": 12.93, "LDA": 12.65}], "agreement": {"margin": 0.05, "all methods": {"on_each_member's_sign": {"agree": 7, "disagree": 0}, "on_each_pair's_order": {"agree": 21, "disagree": 0}}, "r²SCAN against r²SCAN+rVV10": {"on_each_member's_sign": {"agree": 7, "disagree": 0}, "on_each_pair's_order": {"agree": 21, "disagree": 0}, "mean_difference": 0.0286, "mean_absolute_difference_as_percent_of_the_mean_size": 0.3, "mean_absolute_difference_in_changes_between_members_as_percent_of_their_mean_size": 1.8}, "PBEsol against r²SCAN+rVV10": {"on_each_member's_sign": {"agree": 7, "disagree": 0}, "on_each_pair's_order": {"agree": 21, "disagree": 0}, "mean_difference": 0.747, "mean_absolute_difference_as_percent_of_the_mean_size": 6.9, "mean_absolute_difference_in_changes_between_members_as_percent_of_their_mean_size": 18.9}, "LDA against r²SCAN+rVV10": {"on_each_member's_sign": {"agree": 7, "disagree": 0}, "on_each_pair's_order": {"agree": 21, "disagree": 0}, "mean_difference": 0.479, "mean_absolute_difference_as_percent_of_the_mean_size": 4.4, "mean_absolute_difference_in_changes_between_members_as_percent_of_their_mean_size": 17.1}}}, {"quantity": "the wurtzite phase's e33, in C/m²", "methods_and_checks": ["DFT, for one domain at 0 K, from structures that the learned potential PET-MAD proposed. Each functional has its own relaxations. Against measurements, the constants e of stress-free cells in r²SCAN+rVV10 had errors of −13 to +24% (14 values) in AlN and its alloys."], "members": [{"member": "-3%", "r²SCAN+rVV10": 1.13, "r²SCAN": 1.08, "PBEsol": 1.16, "LDA": 1.22}, {"member": "-2%", "r²SCAN+rVV10": 1.36, "r²SCAN": 1.31, "PBEsol": 1.41, "LDA": 1.47}, {"member": "-1%", "r²SCAN+rVV10": 1.6, "r²SCAN": 1.55, "PBEsol": 1.66, "LDA": 1.74}, {"member": "0%", "r²SCAN+rVV10": 1.85, "r²SCAN": 1.8, "PBEsol": 1.93, "LDA": 2.01}, {"member": "1%", "r²SCAN+rVV10": 2.09, "r²SCAN": 2.04, "PBEsol": 2.2, "LDA": 2.29}, {"member": "2%", "r²SCAN+rVV10": 2.33, "r²SCAN": 2.27, "PBEsol": 2.47, "LDA": 2.57}, {"member": "3%", "r²SCAN+rVV10": 2.56, "r²SCAN": 2.5, "PBEsol": 2.75, "LDA": 2.84}], "agreement": {"margin": 0.015, "all methods": {"on_each_member's_sign": {"agree": 7, "disagree": 0}, "on_each_pair's_order": {"agree": 21, "disagree": 0}}, "r²SCAN against r²SCAN+rVV10": {"on_each_member's_sign": {"agree": 7, "disagree": 0}, "on_each_pair's_order": {"agree": 21, "disagree": 0}, "mean_difference": -0.0529, "mean_absolute_difference_as_percent_of_the_mean_size": 2.9, "mean_absolute_difference_in_changes_between_members_as_percent_of_their_mean_size": 0.7}, "PBEsol against r²SCAN+rVV10": {"on_each_member's_sign": {"agree": 7, "disagree": 0}, "on_each_pair's_order": {"agree": 21, "disagree": 0}, "mean_difference": 0.0943, "mean_absolute_difference_as_percent_of_the_mean_size": 5.1, "mean_absolute_difference_in_changes_between_members_as_percent_of_their_mean_size": 10.6}, "LDA against r²SCAN+rVV10": {"on_each_member's_sign": {"agree": 7, "disagree": 0}, "on_each_pair's_order": {"agree": 21, "disagree": 0}, "mean_difference": 0.174, "mean_absolute_difference_as_percent_of_the_mean_size": 9.4, "mean_absolute_difference_in_changes_between_members_as_percent_of_their_mean_size": 13.2}}}, {"quantity": "the wurtzite phase's d33 with its plane clamped, in pm/V", "methods_and_checks": ["DFT, for one domain at 0 K, from structures that the learned potential PET-MAD proposed. Each functional has its own relaxations. Against measurements, the constants d of stress-free cells in r²SCAN+rVV10 had errors of −22 to +28% (9 values) in AlN and its alloys."], "members": [{"member": "-3%", "r²SCAN+rVV10": 3.1, "r²SCAN": 2.99, "PBEsol": 3.43, "LDA": 3.45}, {"member": "-2%", "r²SCAN+rVV10": 4.02, "r²SCAN": 3.89, "PBEsol": 4.48, "LDA": 4.48}, {"member": "-1%", "r²SCAN+rVV10": 5.12, "r²SCAN": 4.95, "PBEsol": 5.75, "LDA": 5.75}, {"member": "0%", "r²SCAN+rVV10": 6.37, "r²SCAN": 6.18, "PBEsol": 7.26, "LDA": 7.25}, {"member": "1%", "r²SCAN+rVV10": 7.78, "r²SCAN": 7.56, "PBEsol": 9.03, "LDA": 9.01}, {"member": "2%", "r²SCAN+rVV10": 9.37, "r²SCAN": 9.1, "PBEsol": 11.11, "LDA": 11.06}, {"member": "3%", "r²SCAN+rVV10": 11.22, "r²SCAN": 10.88, "PBEsol": 13.63, "LDA": 13.56}], "agreement": {"margin": 0.05, "all methods": {"on_each_member's_sign": {"agree": 7, "disagree": 0}, "on_each_pair's_order": {"agree": 21, "disagree": 0}}, "r²SCAN against r²SCAN+rVV10": {"on_each_member's_sign": {"agree": 7, "disagree": 0}, "on_each_pair's_order": {"agree": 21, "disagree": 0}, "mean_difference": -0.204, "mean_absolute_difference_as_percent_of_the_mean_size": 3.0, "mean_absolute_difference_in_changes_between_members_as_percent_of_their_mean_size": 2.7}, "PBEsol against r²SCAN+rVV10": {"on_each_member's_sign": {"agree": 7, "disagree": 0}, "on_each_pair's_order": {"agree": 21, "disagree": 0}, "mean_difference": 1.1, "mean_absolute_difference_as_percent_of_the_mean_size": 16.4, "mean_absolute_difference_in_changes_between_members_as_percent_of_their_mean_size": 25.0}, "LDA against r²SCAN+rVV10": {"on_each_member's_sign": {"agree": 7, "disagree": 0}, "on_each_pair's_order": {"agree": 21, "disagree": 0}, "mean_difference": 1.08, "mean_absolute_difference_as_percent_of_the_mean_size": 16.1, "mean_absolute_difference_in_changes_between_members_as_percent_of_their_mean_size": 23.9}}}, {"quantity": "the wurtzite phase's thickness coupling kt², in %", "methods_and_checks": ["DFT, for one domain at 0 K, from structures that the learned potential PET-MAD proposed. Each functional has its own relaxations. Against measurements, the coupling of stress-free cells in r²SCAN+rVV10 had errors of −4 to +94% (7 values) in AlN and its alloys."], "members": [{"member": "-3%", "r²SCAN+rVV10": 3.9, "r²SCAN": 3.6, "PBEsol": 4.1, "LDA": 4.5}, {"member": "-2%", "r²SCAN+rVV10": 5.8, "r²SCAN": 5.4, "PBEsol": 6.2, "LDA": 6.7}, {"member": "-1%", "r²SCAN+rVV10": 8.2, "r²SCAN": 7.7, "PBEsol": 8.9, "LDA": 9.5}, {"member": "0%", "r²SCAN+rVV10": 11.1, "r²SCAN": 10.5, "PBEsol": 12.2, "LDA": 12.9}, {"member": "1%", "r²SCAN+rVV10": 14.2, "r²SCAN": 13.5, "PBEsol": 15.9, "LDA": 16.8}, {"member": "2%", "r²SCAN+rVV10": 17.6, "r²SCAN": 16.8, "PBEsol": 20.1, "LDA": 21.0}, {"member": "3%", "r²SCAN+rVV10": 21.4, "r²SCAN": 20.5, "PBEsol": 24.6, "LDA": 25.6}], "agreement": {"margin": 0.15, "all methods": {"on_each_member's_sign": {"agree": 7, "disagree": 0}, "on_each_pair's_order": {"agree": 21, "disagree": 0}}, "r²SCAN against r²SCAN+rVV10": {"on_each_member's_sign": {"agree": 7, "disagree": 0}, "on_each_pair's_order": {"agree": 21, "disagree": 0}, "mean_difference": -0.6, "mean_absolute_difference_as_percent_of_the_mean_size": 5.1, "mean_absolute_difference_in_changes_between_members_as_percent_of_their_mean_size": 3.4}, "PBEsol against r²SCAN+rVV10": {"on_each_member's_sign": {"agree": 7, "disagree": 0}, "on_each_pair's_order": {"agree": 21, "disagree": 0}, "mean_difference": 1.4, "mean_absolute_difference_as_percent_of_the_mean_size": 11.9, "mean_absolute_difference_in_changes_between_members_as_percent_of_their_mean_size": 17.3}, "LDA against r²SCAN+rVV10": {"on_each_member's_sign": {"agree": 7, "disagree": 0}, "on_each_pair's_order": {"agree": 21, "disagree": 0}, "mean_difference": 2.11, "mean_absolute_difference_as_percent_of_the_mean_size": 18.0, "mean_absolute_difference_in_changes_between_members_as_percent_of_their_mean_size": 20.8}}}, {"quantity": "the wurtzite phase's C33, in GPa", "methods_and_checks": ["DFT, for one domain at 0 K, from structures that the learned potential PET-MAD proposed. Each functional has its own relaxations. Against measurements, the stiffness of stress-free cells in r²SCAN+rVV10 had errors of −16 to +14% (19 values) in AlN and its alloys."], "members": [{"member": "-3%", "r²SCAN+rVV10": 364.0, "r²SCAN": 363.0, "PBEsol": 340.0, "LDA": 355.0}, {"member": "-2%", "r²SCAN+rVV10": 338.0, "r²SCAN": 337.0, "PBEsol": 314.0, "LDA": 328.0}, {"member": "-1%", "r²SCAN+rVV10": 314.0, "r²SCAN": 313.0, "PBEsol": 289.0, "LDA": 302.0}, {"member": "0%", "r²SCAN+rVV10": 291.0, "r²SCAN": 291.0, "PBEsol": 266.0, "LDA": 277.0}, {"member": "1%", "r²SCAN+rVV10": 269.0, "r²SCAN": 269.0, "PBEsol": 244.0, "LDA": 254.0}, {"member": "2%", "r²SCAN+rVV10": 249.0, "r²SCAN": 249.0, "PBEsol": 223.0, "LDA": 232.0}, {"member": "3%", "r²SCAN+rVV10": 228.0, "r²SCAN": 229.0, "PBEsol": 202.0, "LDA": 210.0}], "agreement": {"margin": 1.5, "all methods": {"on_each_member's_sign": {"agree": 7, "disagree": 0}, "on_each_pair's_order": {"agree": 21, "disagree": 0}}, "r²SCAN against r²SCAN+rVV10": {"on_each_member's_sign": {"agree": 7, "disagree": 0}, "on_each_pair's_order": {"agree": 21, "disagree": 0}, "mean_difference": -0.286, "mean_absolute_difference_as_percent_of_the_mean_size": 0.2, "mean_absolute_difference_in_changes_between_members_as_percent_of_their_mean_size": 1.4}, "PBEsol against r²SCAN+rVV10": {"on_each_member's_sign": {"agree": 7, "disagree": 0}, "on_each_pair's_order": {"agree": 21, "disagree": 0}, "mean_difference": -25.0, "mean_absolute_difference_as_percent_of_the_mean_size": 8.5, "mean_absolute_difference_in_changes_between_members_as_percent_of_their_mean_size": 1.6}, "LDA against r²SCAN+rVV10": {"on_each_member's_sign": {"agree": 7, "disagree": 0}, "on_each_pair's_order": {"agree": 21, "disagree": 0}, "mean_difference": -13.6, "mean_absolute_difference_as_percent_of_the_mean_size": 4.6, "mean_absolute_difference_in_changes_between_members_as_percent_of_their_mean_size": 7.0}}}]}